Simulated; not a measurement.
{"formula": "Mg2RhAu", "space_group": "P4/mmm", "property": "phonon-limited electrical resistivity", "method": {"name": "Harmonic phonons and their coupling to the electrons by linear response in PBEsol, with spin–orbit coupling, and then the Boltzmann equation, whose result our own script scales to the converged plasma energy", "program": "dft", "known_error": "In our tests on 16 heavy metals it gave 0.6 to 1.3 times the measured resistivities, and typically 0.85 times."}, "notes": ["The mesh of phonons stands for a supercell 11 Å wide. The electrons' smearing of 0.4 eV, with which the phonons were calculated, can hide a weak charge-density wave. For the sums over the Fermi surface, the phonons and their coupling were interpolated onto a much denser mesh.", "The resistivity that is given without an axis is the inverse of the conductivity's mean over directions, the mean free path is a mean too, and the plasma energy a root mean square.", "In our tests on 19 superconductors, which were without spin–orbit coupling, λ in PBEsol missed the value inferred from experiment by a factor of 1.4 on average.", "It's in PBEsol since we don't run r²SCAN's linear response with spin–orbit coupling."], "caution": "Some of these results are doubtful; see the notes after them.", "values": {"resistivity_300K_microohm_cm": 7.6, "resistivity_by_axis_300K_microohm_cm": {"a": 7.8, "c": 7.2}, "resistivity_rise_300K_percent_per_K": 0.36, "resistivity_77K_microohm_cm": 1.4, "resistivity_of_8nm_wire_along_best_of_three_axes_300K_microohm_cm": 23, "current_weighted_mean_free_path_300K_nm": 25, "drude_lifetime_300K_fs": 26, "electronic_thermal_conductivity_by_wiedemann_franz_300K_W_per_m_K": 97, "plasma_energy_eV": 5.0, "plasma_energy_by_axis_eV": {"a": 5.1, "c": 4.7}, "root_mean_square_fermi_speed_1e6_m_per_s": 0.72, "states_of_both_spins_at_fermi_level_per_eV_per_atom": 0.29, "electron_phonon_coupling_lambda": 0.16, "transport_electron_phonon_coupling": 0.17, "phonon_energy_below_which_half_of_the_transport_coupling_lies_meV": 9.2, "phonon_energy_below_which_half_of_the_resistivity_at_77K_lies_meV": 8.6}, "structure": {"cell": {"a": 3.238, "c": 6.075}, "sites": [["Mg", "2g", 0, 0, 0.234], ["Rh", "1c", 0.5, 0.5, 0], ["Au", "1d", 0.5, 0.5, 0.5]], "relaxed_in": "r²SCAN", "starting_structure": "a calculated one from the Open Quantum Materials Database"}, "ground_state": {"method": "r²SCAN", "program": "dft", "energy_above_hull_meV_per_atom": 0, "magnetic_order": "none"}, "notes_on_the_results": {"notes": ["The values aren't for the structure given, but for the one to which it relaxes again in PBEsol without spin–orbit coupling, where its volume is 1.0% smaller.", "In μΩ cm, the resistivity is 1207 times the transport coupling, λ_tr, over the square of the plasma energy in eV, times 0.97 for how fully 300 K excites the phonons, and times 0.95 for the rest: the current favours the states that scatter least, and the bands change within kT of the Fermi level. The rise with temperature and the value at 77 K are by Ziman's formula, which at 77 K lay 10 to 80% above the full Boltzmann equation in our tests.", "The wire is a square one along a, the best of three directions at right angles, whose walls scatter every electron diffusely. Wires in other directions may differ: in our two tests on cubic metals, they gave up to 7% more in NiAl, and about twice as much in ReO₃.", "The mean free path isn't scaled to the converged plasma energy, and its convergence with the mesh for the Fermi surface wasn't checked. With an eighth of the points on the mesh for the Fermi surface, the resistivity comes out within 1%, and the wire's differs by 1%. The density of states on the mesh for the Fermi surface is 3% below the converged one, so λ is probably about as much too low. The figure that is given for the states at the Fermi level is the converged one, and not the mesh's. The phonons' own mesh wasn't refined. At q = (0, 0, 0.5), q = (0.5, 0, 0), q = (0.5, 0, 0.5) and q = (0.5, 0.5, 0) in the reciprocal axes of the cell that is given, where a distortion would double the primitive cell, the phonons are merely interpolated, so an instability there could be missed.", "The remaining notes are on the crystal's structure and ground state.", "Learned potentials relaxed some other structures of this formula and put them higher, and DFT didn't calculate them, so one may still be lower."]}, "run_times": {"this_property": ["PBEsol single point (4 atoms, 150 k-points): 4 s on 4 vCPUs (Intel Xeon).", "PBEsol relaxation, 2 runs (4 atoms): 9 s (576 k-points, 6 steps) and 23 s (3,388 k-points, 4 steps) on 4 vCPUs (Intel Xeon).", "PBEsol+SOC DFPT electron–phonon coupling with its ground state, Boltzmann resistivity and Eliashberg equations (4 atoms, 486 k-points, 18-point q-mesh, 9,216-point fine k- and q-mesh): 56 min on 60 vCPUs (Intel Xeon).", "Together these used 56 vCPU-hours."]}}